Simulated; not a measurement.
{"formula": "Co4NiIr4", "space_group": "I4/mmm", "property": "magnetocrystalline anisotropy and orbital moments", "method": {"name": "r²SCAN with spin–orbit coupling, in the projected form, by second variation, summed by tetrahedra, without the spins' canting", "program": "dft", "known_error": "On 20 ferromagnetic metals in our tests, given their measured structures and orders, it had the measured easy direction for 16 and the anisotropy constant within a factor of two for 10, but another order can reverse its sign. r²SCAN has no unique form for spins that can tilt. On 60 random magnets with small cells, in the DFT code but with smearing, older PAW data and coarser k-meshes, the spin–orbit part in its multicollinear form, which we trust less, differed from the projected form's by a median of 21%, and had the other sign for 6."}, "notes": ["With so heavy an element, second variation can be a third off a self-consistent result.", "The anisotropy is for 0 K, and includes the dipolar energy. We haven't tested the orbital moments against measurements.", "The remaining notes are on the crystal's structure and ground state.", "r²SCAN puts the magnetic metals Cr, Fe and Co too low in energy beside many of their compounds, so one that has been made can seem unstable, most of all where that element is among its competing phases.", "r²SCAN can give a metal moments that are too large, or that the real one lacks, and can choose the wrong order."], "values": {"anisotropy_constant_MJ_per_m3": 3.07, "anisotropy_energy_meV_per_magnetic_atom": 0.54, "easy_axis": "c", "direction_is_clear_of_the_k_point_error": true, "orbital_moments_μB": {"spins along c": {"Co": 0.07}, "spins along a": {"Co": 0.064}}}, "structure": {"cell": {"a": 7.821, "c": 3.654}, "sites": [["Co", "8i", 0.339, 0, 0], ["Ni", "2a", 0, 0, 0], ["Ir", "8h", 0.3348, 0.3348, 0]], "relaxed_in": "r²SCAN", "starting_structure": "a calculated one from the Alexandria database"}, "ground_state": {"method": "r²SCAN", "program": "dft", "energy_above_hull_meV_per_atom": 54, "magnetic_order": "antiferromagnetic"}, "notes_on_the_results": {"notes": ["In the calculated order, spins are parallel out to 3.65 Å, and opposed in all of the Co–Co pairs at 3.75 Å and in none at 4.44 Å. The real crystal's pattern can be another.", "Spin–orbit coupling is added to the collinear state by second variation. In r²SCAN the spin moments within atomic spheres are Co ±1.96 μB.", "The easy axis is c. Spins at right angles to it, along a, cost 0.54 meV per magnetic atom more, so K = 3.07 MJ/m³, to within about 0.27 from the k-points and how they are summed.", "In meV per magnetic atom, the energy along a less that along c is made of +0.60 from spin–orbit coupling in second variation with smearing, −0.10 from removing the smearing and +0.03 from the dipolar fields between the atoms (without a sample's shape). Half the change in each element's spin–orbit energy is Co −0.07, Ni +0.04, Ir +0.72. That splits what two elements cause together equally between them, and would add up to the first part if second order were exact.", "Orbital moments are means over a site's atoms, projected on orthogonalised (Löwdin) atomic orbitals, in second variation, and positive where parallel to the atom's spin.", "The dipolar part is summed over the spin density of the run without spin–orbit coupling. It leaves out each atom's field on itself, taking an atom to be all the points that lie nearest to it.", "In its projected form, r²SCAN sees the spin density only along the direction that is being tested, so a tilt of the spins away from that direction has no exchange field. Symmetry lets the spins cant when they lie along some of these directions. The projected form leaves out the energy of that canting, which can exceed the whole anisotropy, and reverse its sign.", "The finest k-mesh has 6,750 points. The directions' energies are summed on it by tetrahedra, which have no smearing but converge more slowly with the k-mesh. The density, the spin and orbital moments and the elements' shares have a Gaussian smearing of 0.1 eV. The PAW data and the cutoff, of 627 eV, are the defaults of the DFT code."]}, "run_times": {"this_property": ["r²SCAN single point (18 atoms, 250 k-points, spin-polarised): 30 s on 8 vCPUs (Intel Xeon).", "NumPy and SciPy, dipolar sum over the spin density: 7 s on 8 vCPUs (Intel Xeon).", "r²SCAN single point with force-theorem magnetic anisotropy, continued from the converged state, 2 runs (18 atoms, 250 k-points, spin-polarised): 6.2 min (2,000-point k-mesh for the non-self-consistent bands) and 14 min (6,750-point k-mesh for the non-self-consistent bands) on 8 vCPUs (Intel Xeon).", "Together these used 2.7 vCPU-hours."]}}